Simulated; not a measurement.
{"formula": "NaAsP2O8", "space_group": "C2/m", "property": "electric field gradients and quadrupole couplings", "method": {"name": "r²SCAN", "program": "dft", "known_error": "In our tests on 74 crystals, 83 quadrupole couplings of various elements lay typically 10% from the measured ones, and within 25% four times in five, though small ones can be far off."}, "notes": ["The gradients are for atoms at rest. Vzz is the tensor's principal value of largest size. A coupling is the size of eQVzz/h, for the isotope's tabulated quadrupole moment Q (Stone, IAEA, INDC(NDS)-0833, 2021). A site's number counts its element's sites in the structure's order.", "The remaining notes are on the crystal's structure and ground state.", "The gap in r²SCAN is typically 20 to 30% too narrow, by our tests."], "values": {"sites": {"Na": {"Vzz_1e21_V_per_m2": -1.56, "asymmetry": 0.24, "isotope": "23Na", "quadrupole_coupling_size_MHz": 3.92, "highest_NQR_line_MHz": 1.98}, "As": {"Vzz_1e21_V_per_m2": 2.83, "asymmetry": 0.1, "Vzz_axis": "at 89° to its shortest bond (to O)", "isotope": "75As", "quadrupole_coupling_size_MHz": 21.3, "highest_NQR_line_MHz": 10.7}, "P": {"Vzz_1e21_V_per_m2": -5.93, "asymmetry": 0.15}, "O1": {"Vzz_1e21_V_per_m2": 15.0, "asymmetry": 0.49, "isotope": "17O", "quadrupole_coupling_size_MHz": 9.29, "highest_NQR_line_MHz": 2.67}, "O2": {"Vzz_1e21_V_per_m2": 7.44, "asymmetry": 0.34, "isotope": "17O", "quadrupole_coupling_size_MHz": 4.6, "highest_NQR_line_MHz": 1.35}, "O3": {"Vzz_1e21_V_per_m2": 14.4, "asymmetry": 0.47, "isotope": "17O", "quadrupole_coupling_size_MHz": 8.9, "highest_NQR_line_MHz": 2.57}}}, "structure": {"cell": {"a": 7.706, "b": 5.03, "c": 7.234, "beta": 91.84}, "sites": [["Na", "2a", 0, 0, 0], ["As", "2c", 0, 0, 0.5], ["P", "4i", 0.3595, 0, 0.7097], ["O", "4i", 0.2309, 0, 0.5393], ["O", "4i", 0.2898, 0, 0.8961], ["O", "8j", 0.021, 0.2497, 0.3181]], "relaxed_in": "r²SCAN", "starting_structure": "a calculated one from the Alexandria database"}, "ground_state": {"method": "r²SCAN", "program": "dft", "energy_above_hull_meV_per_atom": 17, "magnetic_order": "none"}, "notes_on_the_results": {"notes": ["By Löwdin's projections, As's p orbital along the axis of Vzz holds 0.63 electrons, and the two across it 0.64 each on average. These counts move charge from anions to cations, so they compare only between sites with like neighbours, and to about 0.03 electron. In our tests an imbalance of under 0.2 electron followed the gradient poorly."]}, "run_times": {"this_property": ["r²SCAN single point with electric field gradients (12 atoms, 288 k-points): 22 s on 4 vCPUs (Intel Xeon).", "r²SCAN single point (12 atoms, 288 k-points): 28 s on 4 vCPUs (Intel Xeon).", "Together these used 3.3 vCPU-minutes."]}}